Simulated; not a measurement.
{"formula": "Fe4OF7", "space_group": "Cmc2_1", "property": "magnetic ground state among collinear orders", "method": {"name": "r²SCAN+U (U = 2.5 eV on Fe)", "program": "dft", "known_error": "On oxides and halides with a U in our tests, it told rightly whether a magnet has a net moment or is an antiferromagnet in 158 of 184, missed measured ordered moments by 0.3 μB on average, and gave an order to 10 of 11 that really have none. Its competing phases and elements may have used one too. Put on one zero, their energies agreed within 0.13 meV per atom in nine of ten, but about one magnetic run in fifty ended in another state."}, "notes": ["The moments are spins alone, and a site's is that within a sphere whose radius is about 0.4 of its atom's shortest bond.", "A label such as Fe1 counts that element's sites, in the structure's order.", "In our tests on five chlorides and bromides, the gap in r²SCAN with a U was up to 1.5 eV too narrow. We have tested no fluoride, whose gap may be several eV too narrow."], "caution": "Some of these results are doubtful; see the notes after them.", "values": {"magnetic_order": "ferrimagnetic", "kind_of_order_is_decided_in_this_method": true, "net_moment_μB_per_formula_unit": 1.0, "magnetisation_T": 0.081, "site_moments_μB": {"Fe1": 3.86, "Fe2": 3.44, "Fe3": -3.35, "O": 0.12, "F4": 0.07, "F5": 0.07}, "list_of_orders": [{"order": "the ground state's order (spins opposed in none of the Fe3–Fe3 pairs at 3.07 Å, none of the Fe1–Fe2 pairs at 3.21 Å, all of the Fe1–Fe3 pairs at 3.43 Å, all of the Fe2–Fe3 pairs at 3.75 Å, all of the Fe1–Fe3 pairs at 3.76 Å, all at 3.84 Å and all at 3.86 Å)", "energy_meV_per_magnetic_atom": -78}, {"order": "spins opposed in none of the Fe3–Fe3 pairs at 3.07 Å, half of the Fe1–Fe2 pairs at 3.21 Å, all of the Fe1–Fe3 pairs at 3.43 Å, half of the Fe2–Fe3 pairs at 3.75 Å, all of the Fe1–Fe3 pairs at 3.76 Å, all at 3.84 Å and all at 3.86 Å", "energy_meV_per_magnetic_atom": -75}, {"order": "spins opposed in none of the Fe3–Fe3 pairs at 3.07 Å, none of the Fe1–Fe2 pairs at 3.21 Å, all of the Fe1–Fe3 pairs at 3.43 Å, all of the Fe2–Fe3 pairs at 3.75 Å, none of the Fe1–Fe3 pairs at 3.76 Å, all at 3.84 Å and all at 3.86 Å", "energy_meV_per_magnetic_atom": -73}, {"order": "spins opposed in all of the Fe3–Fe3 pairs at 3.07 Å, none of the Fe1–Fe2 pairs at 3.21 Å, half of the Fe1–Fe3 pairs at 3.43 Å, half of the Fe2–Fe3 pairs at 3.75 Å, half of the Fe1–Fe3 pairs at 3.76 Å, half at 3.84 Å and half at 3.86 Å", "energy_meV_per_magnetic_atom": -45}, {"order": "parallel spins", "energy_meV_per_magnetic_atom": 0}]}, "structure": {"cell": {"a": 6.366, "b": 13.744, "c": 6.589}, "sites": [["Fe", "4a", 0, 0.1251, 0], ["Fe", "4a", 0, 0.3736, 0.4618], ["Fe", "8b", 0.2383, 0.1246, 0.4605], ["O", "4a", 0, 0.1279, 0.2767], ["F", "4a", 0, 0.1259, 0.6917], ["F", "4a", 0, 0.3774, 0.1559], ["F", "4a", 0, 0.3779, 0.7622], ["F", "8b", 0.2357, 0.2209, 0.9696], ["F", "8b", 0.2386, 0.0305, 0.9707]], "relaxed_in": "r²SCAN+U (U = 2.5 eV on Fe)", "starting_structure": "a calculated one from the Alexandria database"}, "ground_state": {"method": "r²SCAN+U", "program": "dft", "energy_above_hull_meV_per_atom": 29}, "notes_on_the_results": {"notes": ["By their coarse meshes of k-points, the list's energies can be several meV off.", "Spins are parallel out to 3.33 Å, and opposed in all of the Fe1–Fe3 pairs at 3.39 Å and in all of the Fe2–Fe3 pairs at 3.68 Å.", "This is the lowest state found from 57 collinear starts. The list's distances and energies, per Fe, are from rougher runs with fewer k-points, on the structure relaxed from parallel spins. With the two compared states relaxed and with the full k-points, this state lies 82 meV per Fe below parallel spins. The list leaves out further states, from −72 up.", "The electrons with a U may settle in several states, and this is the lowest that a search found in this cell."]}}